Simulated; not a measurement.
{"formula": "C14H11N3S", "space_group": "C2", "property": "Bader charges", "method": {"name": "r²SCAN+rVV10, with Bader's analysis of the density", "program": "our DFT code", "known_error": "In our tests on over 100 crystals, our DFT code's and VASP's mean charges of an element differed by 0.01 e in the median, and by about 0.3 e at most, in perchlorates, where our DFT code's match a calculation with all the electrons."}, "notes": ["Sites are numbered by element in the order of the structure's list, and are given only where an element's atoms differ by 0.05 e or more.", "A Bader charge is not an oxidation state: in a salt it's usually smaller, and in an alloy it also counts how the atoms share the space.", "Our own script averages the atoms' charges, and gives any maximum of the density on a bond between two like atoms of a non-metal or metalloid to those atoms.", "The remaining notes are on the crystal's structure and ground state.", "In a crystal of molecules, the gap in r²SCAN+rVV10 was typically 35 to 45% narrower than by G₀W₀ in our tests."], "structure": {"cell": {"a": 20.211, "b": 5.584, "c": 11.859, "beta": 120.9}, "sites": [["C", "4c", 0.0139, 0, 0.2431], ["C", "4c", 0.0869, 0.3212, 0.8168], ["C", "4c", 0.0873, 0.386, 0.7033], ["C", "4c", 0.1076, 0.5402, 0.3095], ["C", "4c", 0.1173, 0.3321, 0.0277], ["C", "4c", 0.1161, 0.7498, 0.2542], ["C", "4c", 0.1324, 0.446, 0.936], ["C", "4c", 0.1331, 0.5787, 0.713], ["C", "4c", 0.1688, 0.3815, 0.3724], ["C", "4c", 0.1784, 0.704, 0.8309], ["C", "4c", 0.1787, 0.639, 0.9437], ["C", "4c", 0.1855, 0.7967, 0.2596], ["C", "4c", 0.2388, 0.4297, 0.3807], ["C", "4c", 0.2465, 0.6363, 0.323], ["H", "4c", 0.0465, 0.9914, 0.106], ["H", "4c", 0.0533, 0.291, 0.6119], ["H", "4c", 0.0536, 0.5042, 0.3045], ["H", "4c", 0.1329, 0.6348, 0.6253], ["H", "4c", 0.1416, 0.3703, 0.1308], ["H", "4c", 0.1615, 0.2196, 0.4151], ["H", "4c", 0.192, 0.9596, 0.2165], ["H", "4c", 0.2128, 0.8544, 0.8328], ["H", "4c", 0.2132, 0.7356, 0.0351], ["H", "4c", 0.1991, 0.1762, 0.6704], ["H", "4c", 0.2129, 0.8085, 0.5665], ["N", "4c", 0.0471, 0.1479, 0.8433], ["N", "4c", 0.0545, 0.9137, 0.1903], ["N", "4c", 0.0672, 0.1583, 0.9731], ["S", "4c", 0.0331, 0.951, 0.3948]], "relaxed_in": "r²SCAN+rVV10", "starting_structure": "a measured one from the Crystallography Open Database"}, "values": {"mean_charges_e": {"C": 0.12, "H": 0.11, "N": -1.0, "S": 0.11}, "charges_of_unlike_sites_e": {"C1": 0.64, "C2": 0.34, "C3": 0.01, "C4": -0.03, "C5": 0.56, "C6": 0.37, "C7": -0.01, "C8": -0.03, "C9": -0.04, "C10": -0.03, "C11": -0.02, "C12": -0.03, "C13": -0.05, "C14": -0.05, "H1": 0.5, "H2": 0.11, "H3": 0.08, "H4": 0.07, "H5": 0.12, "H6": 0.08, "H7": 0.06, "H8": 0.05, "H9": 0.07, "H10": 0.06, "H11": 0.07, "N1": -0.9, "N2": -1.32, "N3": -0.78}, "mean_basin_volumes_Å3": {"C": 10.7, "H": 5.9, "N": 12.8, "S": 29.7}}, "ground_state": {"method": "r²SCAN+rVV10", "program": "our DFT code", "energy_above_hull_meV_per_atom": 230, "magnetic_order": "none"}, "run_times": {"this_property": ["Our DFT code, r²SCAN+rVV10 single point with Bader charges (58 atoms, 80 k-points): 22 s on 16 vCPUs (AMD EPYC)."]}}